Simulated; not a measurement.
{"formula": "Fr2NaPuCl6", "space_group": "Fm-3m", "property": "magnetic ordering temperature, exchange couplings and magnons", "method": {"name": "r²SCAN+U (U = 1 eV on Pu) fit to collinear orders' energies, with a classical Monte Carlo", "program": "The DFT code and UppASD 6.0.2", "known_error": "Our tests had too few crystals with such spins to give its error."}, "notes": ["These values belong to the calculated collinear order, which may well not be the real one, and another order would have others.", "The couplings are from the energies of collinear orders, with the relaxed crystal held. 8 runs were made, in cells of up to 40 atoms. The k-meshes have 9 to 27 points.", "The Curie–Weiss temperature is much rougher than an ordering temperature, and can have the wrong sign where couplings compete.", "With the same couplings, quantum spins S would have mean-field and Curie–Weiss temperatures (S + 1)/S times as large as these classical ones.", "With a U the couplings and magnons may still be too strong. Classical spins order too low, which can hide that in the temperature.", "The remaining notes are on the crystal's structure and ground state.", "Nearly all the compounds of Fr from which the hull is built are copies of like elements' compounds, so a missing competing phase is likelier than usual.", "With spin–orbit coupling a gap in r²SCAN+U is usually too narrow, so it needn't be nearer the real one than the gap without.", "r²SCAN+U can choose the wrong magnetic order, or give one to a crystal that really has none."], "caution": "Some of these results are doubtful; see the notes after them.", "values": {"curie_temperature_K": null}, "structure": {"cell": {"a": 10.959}, "sites": [["Fr", "8c", 0.25, 0.25, 0.25], ["Na", "4a", 0, 0, 0], ["Pu", "4b", 0.5, 0.5, 0.5], ["Cl", "24e", 0.252, 0, 0]], "relaxed_in": "r²SCAN+U (U = 1 eV on Pu)", "starting_structure": "a guess, made by putting other elements into another crystal's structure, with its cell estimated from like compounds, by learned potentials and a fit to DFT's volumes"}, "ground_state": {"method": "r²SCAN+U", "program": "dft", "energy_above_hull_meV_per_atom": 0, "magnetic_order": "ferromagnetic", "kind_of_order_is_decided_in_this_method": false}, "notes_on_the_results": {"notes": ["Because of the f moments of Pu, none of the figures below is given as a value.", "They are fitted to E = −Σ J e·e over pairs of unit vectors, so a positive J favours parallel spins. There is 1 coupling, out to 7.7 Å, which takes in those of longer bonds. The fit misses the energies by 0.01 meV per spin, where those energies span 0.14 meV per spin. The spins are Pu 5.0 μB, by the orders' net moments. Spin–orbit coupling is left out, and the functional describes the f moments of Pu badly, so what follows may be far from the truth.", "The chief couplings in meV, each with the first atom's number of such neighbours: Pu–Pu +0.02 (12 at 7.75 Å).", "All of one atom's couplings add up to: Pu +0.20 meV.", "In the model this order is stable against every small turn, so no spiral, canting or other order lies lower.", "In a classical Monte Carlo (UppASD) it orders at 0.63 K, against 0.79 K in mean field. The Curie–Weiss temperature is +0.79 K for these classical spins.", "Magnons, by UppASD's linear spin-wave theory without anisotropy: their band is 0.11 meV wide, and the stiffness D of ħω = Dq² is 0.82 meV Å². That is an exchange stiffness A of 0.00 pJ/m.", "The remaining notes are on the crystal's structure and ground state.", "The ground state's moments on plutonium are the spins alone, without the orbital moments that spin–orbit coupling brings. The real moments on plutonium, and their order, may be quite different, or they may vanish.", "The magnetic order is undecided, since the lowest states are too close to rank with confidence. The spins lie 7.7 Å or more apart and hardly couple, so they would be paramagnetic at all but the lowest temperatures."]}, "run_times": {"this_property": ["r²SCAN+U single point, 4 runs (20 atoms, spin-polarised): from 74 s (3×3×3 k-mesh) to 2.5 min (25 k-points) on 4 vCPUs (Intel Xeon), summing to 7.2 min.", "r²SCAN+U single point, 4 runs (40 atoms, spin-polarised): from 63 s (18 k-points) to 97 s (9 k-points) on 16 vCPUs, summing to 5.0 min.", "UppASD, classical Heisenberg Monte Carlo temperature scan with the model's ground state and spin waves (1 spin and 6 couplings per cell, supercells of some thousands of spins): 23 s on 16 vCPUs (AMD EPYC).", "Together these used 1.9 vCPU-hours."]}}